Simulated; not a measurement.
{"formula": "Gd3CdAlS7", "space_group": "P6_3", "property": "magnetic ground state among collinear orders", "method": {"name": "r²SCAN", "program": "dft", "known_error": "On compounds whose moments are Gd's in our tests, it told rightly whether a magnet has a net moment or is an antiferromagnet in 74 of 88, and gave a net moment to 14 of the 68 antiferromagnets. Its competing phases and elements may have used one too. Put on one zero, their energies agreed within 0.13 meV per atom in nine of ten, but about one magnetic run in fifty ended in another state."}, "notes": ["The moments are spins alone, and a site's is that within a sphere whose radius is about 0.4 of its atom's shortest bond.", "The gap in r²SCAN is typically 20 to 30% too narrow, by our tests."], "caution": "Some of these results are doubtful; see the notes after them.", "structure": {"cell": {"a": 9.806, "c": 6.263}, "sites": [["Gd", "6c", 0.1525, 0.3818, 0], ["Cd", "2a", 0, 0, 0.316], ["Al", "2b", "1/3", "2/3", 0.4234], ["S", "2b", "1/3", "2/3", 0.7835], ["S", "6c", 0.0957, 0.5734, 0.2683], ["S", "6c", 0.1104, 0.2556, 0.5837]], "relaxed_in": "r²SCAN", "starting_structure": "a calculated one from the Materials Project"}, "values": {"magnetic_order": "antiferromagnetic", "kind_of_order_is_decided_in_this_method": false, "net_moment_μB_per_formula_unit": 0.0, "site_moments_μB": {"Gd": [6.98, -6.98]}, "list_of_orders": [{"order": "the ground state's order (spins opposed in 2/3 of the Gd–Gd pairs at 4.24 Å, 1/3 at 4.52 Å, all at 5.57 Å and 2/3 at 5.65 Å)", "energy_meV_per_magnetic_atom": -1.2}, {"order": "spins opposed in 2/3 of the Gd–Gd pairs at 4.24 Å, 1/3 at 4.52 Å, 2/3 at 5.57 Å and 2/3 at 5.65 Å", "energy_meV_per_magnetic_atom": -1.1}, {"order": "spins opposed in 2/3 of the Gd–Gd pairs at 4.24 Å, half at 4.52 Å, half at 5.57 Å and 2/3 at 5.65 Å", "energy_meV_per_magnetic_atom": -1.1}, {"order": "spins opposed in 2/3 of the Gd–Gd pairs at 4.24 Å, 2/3 at 4.52 Å, 1/3 at 5.57 Å and 2/3 at 5.65 Å", "energy_meV_per_magnetic_atom": -0.9}, {"order": "parallel spins", "energy_meV_per_magnetic_atom": 0}]}, "ground_state": {"method": "r²SCAN", "program": "dft", "energy_above_hull_meV_per_atom": 46}, "notes_on_the_results": {"notes": ["By their coarse meshes of k-points, the list's energies can be several meV off.", "The magnetic order is undecided, since the lowest states are too close to rank with confidence. One of them has a net moment of 7.0 μB per formula unit, and the values are for another. Spins are opposed in 2/3 of the Gd–Gd pairs at 4.24 Å and in 1/3 at 4.52 Å. The pairs that S bridges at over 140° are Gd–S–Gd at 5.57 Å (146°), all opposed; and Gd–S–Gd at 5.65 Å (150°), 2/3 opposed.", "This is the lowest state found from 13 collinear starts. The list's distances and energies, per Gd, are from rougher runs with fewer k-points, on the structure relaxed from parallel spins. With the full k-points, and relaxed only where that promised a gain, this state lies 1.1 meV per Gd below parallel spins. Relaxing this order promised next to no gain, so its structure is the one to which the parallel start relaxed. In the rougher runs, an opposed order at −1.2 meV per Gd has a gap in r²SCAN that is 0.09 eV wider than parallel spins'. The list leaves out further states, from −0.9 up."]}}